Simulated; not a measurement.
{"material": "amorphous SiO₂/largely crystalline HfO₂ with an oxide layer of 50% C and 50% Ta", "family": "dipole layers between amorphous silica and largely crystalline hafnia", "design": {"dopant": "Ta", "codopant": "C", "share": 50}, "added_cations_1e14_per_cm2": {"C": 3.63, "Ta": 3.63}, "method": "Learned potentials made this structure. NEP89 quenched the two films, and PET-MAD relaxed them, and then, with every mass set to 25 u, melted the middle of the stack at 5000 K, held it at 3200 K for 4.5 ps, cooled it to 1400 K in 9 ps and then to 100 K, and relaxed it. r²SCAN at 500 eV (PAW, Γ point, dipole correction) then relaxed it for up to 12 steps, towards 0.12 eV/Å. Atoms tagged 0 stayed where the potentials put them, and those tagged 2 moved as one body. The undoped stacks' and crystalline oxides' values were calculated beforehand in the DFT code, with the same PAW files. A threshold shift is the vacuum step of a blank, which is the same stack with a layer of HfO₂, less this stack's. In trials with C alone, no chain of bonds joined the silica to the hafnia in 12 of 16 cells. The shift of such a cell is that of two separate faces with the oxide between them, and not of a bonded gate stack. About half of the carbon was free CO₂.", "check_against_measurements": "This method missed its check: for six elements, differences between mean shifts were 0.32 V off, where 0.25 was allowed and predicting no change gives 0.44. That supports a large change's direction, and not its size. The other quantities are unchecked.", "limits": "There is no silicon channel, gate metal or fixed charge, and the layer was put at the interface by hand. The potentials have no explicit long-range electrostatics. PET-MAD's energies favour large dipoles more than r²SCAN's do, so it probably exaggerates differences between layers. The slab's free faces can set its gap. The melt's height is fixed by an assumed volume for each oxide, which the added thickness mostly repeats.", "note": "This is one small glass. Its step scatters from glass to glass by 0.6 to 1.2 V, depending on the layer, so only the mean of many is a prediction. A state's shares are as the DFT code divides it among the atoms, and another division would give other shares.", "zero_of_the_shifts": "The blank only adds HfO₂ to HfO₂, which should shift nothing, yet its vacuum step lies 0.26 ± 0.05 V from that of the stack with no layer, for an unknown cause. So the zero of these shifts is unsure by about that much, and those from the blank were mostly more negative than the measured ones.", "threshold_shift_of_all_cells_V": {"mean": -0.28, "standard_error": 0.088, "cells": 122, "mean_from_the_stack_with_no_layer": -0.017}, "r2SCAN": {"vacuum_step_hafnia_less_silica_eV": -1.263, "slab_gap_eV": 3.886, "highest_filled_state_shares": {"O": 0.95, "Si": 0.0, "Hf": 0.0, "C": 0.03, "Ta": 0.02}, "lowest_empty_state_shares": {"O": 0.39, "Si": 0.01, "Hf": 0.1, "C": 0.03, "Ta": 0.48}, "threshold_shift_V": -0.152, "largest_force_left_eV_per_angstrom": 1.212, "dopants": {"C": {"effective_coordination_number": 2.45, "oxygen_bond_angstrom": 1.222, "share_of_its_oxygens_on_Si": 0.0, "share_of_its_oxygens_on_Hf": 0.2}, "Ta": {"effective_coordination_number": 4.95, "oxygen_bond_angstrom": 1.94, "share_of_its_oxygens_on_Si": 0.11, "share_of_its_oxygens_on_Hf": 0.56}}, "Si_O_Si_bridges": 47, "oxygens_on_one_Si": 2, "O_O_bonds": 0}, "structure_from_the_learned_potentials": {"cell_angstrom": [10.5, 10.5, 30.0], "elements": "O O O O O Si Si O Si Si Si O Si Si O O O Si O Si Si O O Si Si Si O O O O O Si O O O O O O O O Si O O O Si O O O O O O O O Si O O O Si Si O Si Si Si O Si O Si O O O O O Hf O O O Hf O Hf O O O O O O O Hf O O O Hf Hf O O O O Hf O O O O O O Hf Hf O Hf O Hf O O Hf O O Hf Hf O O Hf O Hf O Hf O Hf O Hf O O Hf O Hf O O Hf O O O O O O O Hf Hf O C O O O Ta Ta O O Ta O Ta O O O O O O O C C O C O O O", "tags": "10101100000011110010110100110001001100111010000101011100101101001011011021122222121211221221222121211111111222211122211221121112221212122121121111111111111111111111111111", "positions_angstrom": [[9.77, 7.466, 10.767], [6.463, 9.793, 5.265], [8.055, 5.913, 12.244], [7.145, 3.904, 5.646], [5.11, 5.644, 12.059], [9.314, 0.809, 9.023], [5.062, 9.721, 6.103], [4.737, 3.018, 6.189], [2.286, 0.317, 6.183], [1.471, 7.931, 7.452], [6.609, 5.971, 8.538], [3.157, 4.156, 7.919], [1.608, 6.101, 13.283], [9.497, 5.988, 11.444], [1.171, 8.077, 9.029], [2.72, 4.916, 12.892], [5.326, 6.929, 8.164], [5.747, 4.28, 6.381], [2.37, 7.413, 12.731], [3.699, 2.698, 7.379], [0.232, 8.672, 10.205], [4.44, 3.466, 11.058], [3.79, 0.089, 5.547], [3.743, 4.852, 11.598], [8.681, 3.822, 6.214], [6.807, 9.943, 8.533], [9.842, 9.963, 9.77], [4.009, 8.608, 11.047], [4.597, 8.189, 5.994], [6.177, 4.528, 7.932], [0.676, 4.201, 8.558], [3.854, 2.255, 10.121], [8.748, 3.639, 7.834], [8.982, 10.395, 5.326], [0.225, 5.743, 12.481], [6.771, 5.952, 10.099], [1.889, 9.407, 6.895], [8.011, 6.479, 7.818], [9.718, 2.211, 9.754], [7.679, 0.752, 8.974], [2.16, 4.183, 9.2], [4.516, 2.015, 8.598], [4.307, 1.654, 13.796], [9.978, 0.842, 7.542], [9.97, 1.032, 5.926], [5.452, 10.163, 7.642], [8.366, 7.775, 5.503], [2.303, 2.7, 9.875], [2.732, 6.909, 7.2], [1.306, 9.23, 11.278], [0.962, 0.732, 5.319], [3.096, 9.967, 13.053], [3.872, 0.997, 11.101], [2.68, 8.794, 11.998], [9.45, 2.54, 5.567], [2.49, 1.681, 7.056], [6.395, 7.83, 12.023], [7.912, 9.303, 5.844], [5.583, 9.006, 11.294], [6.347, 9.218, 9.885], [9.066, 6.73, 6.558], [6.568, 6.28, 11.657], [4.341, 6.862, 6.854], [4.889, 5.607, 5.949], [4.249, 0.54, 12.625], [9.337, 5.275, 5.876], [9.725, 3.724, 9.142], [5.649, 10.257, 12.336], [0.046, 7.358, 6.888], [2.744, 5.261, 10.308], [9.409, 4.809, 10.308], [7.828, 9.237, 7.478], [9.577, 9.292, 23.195], [9.305, 3.982, 19.143], [9.251, 6.726, 16.098], [0.19, 0.542, 22.915], [6.909, 7.541, 24.286], [5.757, 2.292, 24.725], [4.318, 2.29, 23.205], [2.949, 9.283, 24.667], [6.608, 6.329, 17.418], [0.505, 5.792, 24.731], [3.794, 5.73, 17.22], [5.758, 5.795, 24.725], [6.807, 2.34, 20.848], [6.398, 3.951, 18.991], [6.909, 4.042, 24.291], [2.948, 5.786, 24.679], [9.776, 8.842, 17.23], [0.191, 4.04, 22.918], [9.574, 2.292, 23.198], [2.872, 7.475, 20.609], [2.912, 0.54, 22.72], [5.438, 4.04, 22.909], [2.949, 2.282, 24.684], [4.008, 9.272, 21.105], [9.576, 5.792, 23.194], [4.075, 2.409, 21.035], [0.505, 2.289, 24.735], [1.207, 0.544, 18.985], [6.717, 9.316, 21.017], [0.918, 5.458, 17.192], [3.986, 0.518, 19.253], [2.566, 0.424, 20.597], [0.021, 5.667, 19.273], [10.435, 2.359, 17.065], [0.014, 9.404, 19.105], [5.439, 7.538, 22.9], [4.32, 5.788, 23.204], [2.915, 7.528, 22.719], [8.196, 2.295, 24.663], [7.918, 7.608, 20.585], [9.312, 2.261, 21.086], [4.378, 7.54, 19.249], [1.657, 7.537, 24.304], [1.656, 4.037, 24.311], [8.165, 4.042, 22.706], [1.547, 5.844, 20.572], [5.281, 5.672, 18.84], [8.165, 0.546, 22.706], [6.906, 0.542, 24.288], [9.302, 5.802, 21.058], [0.006, 2.214, 19.46], [8.196, 9.292, 24.656], [2.688, 3.977, 20.67], [6.501, 0.603, 19.099], [7.871, 0.563, 20.601], [2.913, 4.029, 22.727], [0.506, 9.289, 24.732], [4.322, 9.288, 23.197], [1.566, 9.077, 20.512], [1.658, 0.538, 24.306], [1.378, 3.835, 18.952], [0.193, 7.542, 22.91], [7.814, 4.126, 20.535], [5.758, 9.292, 24.718], [8.197, 5.796, 24.658], [9.228, 0.62, 19.086], [8.167, 7.54, 22.703], [5.006, 2.033, 17.25], [6.723, 5.981, 20.396], [5.436, 0.542, 22.903], [5.317, 2.222, 19.338], [5.34, 9.421, 19.424], [5.61, 3.624, 15.115], [5.841, 9.645, 16.322], [5.528, 0.06, 15.482], [7.18, 8.515, 18.802], [4.031, 5.646, 21.007], [4.089, 1.583, 15.757], [2.558, 4.42, 17.371], [8.952, 2.247, 15.294], [0.72, 0.263, 15.235], [7.919, 7.634, 17.238], [3.827, 3.945, 18.907], [0.512, 7.337, 16.472], [2.844, 3.12, 16.058], [5.101, 9.366, 17.297], [2.78, 0.28, 16.112], [9.361, 9.199, 20.856], [7.0, 3.388, 13.276], [6.954, 8.973, 16.111], [1.243, 6.431, 14.835], [1.635, 10.155, 15.72], [9.695, 2.275, 16.166], [8.996, 6.969, 18.867], [6.307, 3.507, 14.185], [1.5, 2.233, 20.884], [1.684, 8.867, 15.962], [1.011, 7.531, 18.441]]}, "structure_after_r2SCAN": {"cell_angstrom": [10.5, 10.5, 30.0], "elements": "O O O O O Si Si O Si Si Si O Si Si O O O Si O Si Si O O Si Si Si O O O O O Si O O O O O O O O Si O O O Si O O O O O O O O Si O O O Si Si O Si Si Si O Si O Si O O O O O Hf O O O Hf O Hf O O O O O O O Hf O O O Hf Hf O O O O Hf O O O O O O Hf Hf O Hf O Hf O O Hf O O Hf Hf O O Hf O Hf O Hf O Hf O Hf O O Hf O Hf O O Hf O O O O O O O Hf Hf O C O O O Ta Ta O O Ta O Ta O O O O O O O C C O C O O O", "tags": "10101100000011110010110100110001001100111010000101011100101101001011011021122222121211221221222121211111111222211122211221121112221212122121121111111111111111111111111111", "positions_angstrom": [[9.728, 7.44, 10.721], [6.463, 9.793, 5.265], [8.117, 5.825, 12.245], [7.145, 3.904, 5.646], [5.196, 5.496, 12.072], [9.346, 0.78, 9.041], [5.062, 9.721, 6.103], [4.737, 3.018, 6.189], [2.286, 0.317, 6.183], [1.471, 7.931, 7.452], [6.609, 5.971, 8.538], [3.157, 4.156, 7.919], [1.665, 5.826, 13.127], [9.506, 5.94, 11.36], [1.188, 8.059, 9.032], [2.79, 4.679, 12.783], [5.326, 6.929, 8.164], [5.747, 4.28, 6.381], [2.438, 7.225, 12.845], [3.699, 2.698, 7.379], [0.25, 8.62, 10.222], [4.524, 3.334, 11.029], [3.79, 0.089, 5.547], [3.852, 4.723, 11.544], [8.681, 3.822, 6.214], [6.807, 9.943, 8.533], [9.93, 9.961, 9.798], [4.025, 8.412, 11.039], [4.597, 8.189, 5.994], [6.177, 4.528, 7.932], [0.676, 4.201, 8.558], [3.841, 2.187, 10.1], [8.748, 3.639, 7.834], [8.982, 10.395, 5.326], [0.336, 5.624, 12.222], [6.787, 5.908, 10.094], [1.889, 9.407, 6.895], [8.011, 6.479, 7.818], [9.745, 2.192, 9.749], [7.703, 0.705, 9.038], [2.168, 4.17, 9.196], [4.516, 2.015, 8.598], [4.561, 1.26, 13.814], [9.978, 0.842, 7.542], [9.97, 1.032, 5.926], [5.452, 10.163, 7.642], [8.366, 7.775, 5.503], [2.306, 2.689, 9.878], [2.732, 6.909, 7.2], [1.338, 9.031, 11.35], [0.962, 0.732, 5.319], [3.21, 9.794, 13.033], [3.784, 0.907, 11.059], [2.722, 8.579, 12.036], [9.45, 2.54, 5.567], [2.49, 1.681, 7.056], [6.427, 7.721, 12.007], [7.912, 9.303, 5.844], [5.615, 8.829, 11.192], [6.362, 9.051, 9.786], [9.066, 6.73, 6.558], [6.628, 6.172, 11.666], [4.341, 6.862, 6.854], [4.889, 5.607, 5.949], [4.331, 0.374, 12.485], [9.337, 5.275, 5.876], [9.728, 3.693, 9.12], [5.718, 10.162, 12.095], [0.046, 7.358, 6.888], [2.859, 5.214, 10.28], [9.335, 4.788, 10.23], [7.828, 9.237, 7.478], [9.373, 7.945, 22.807], [9.078, 2.632, 18.785], [9.087, 5.538, 15.725], [-0.014, -0.805, 22.528], [6.705, 6.195, 23.898], [5.553, 0.945, 24.337], [4.114, 0.943, 22.818], [2.745, 7.936, 24.28], [6.351, 5.034, 17.11], [0.301, 4.445, 24.343], [3.58, 4.416, 16.902], [5.554, 4.448, 24.337], [6.596, 0.989, 20.477], [6.167, 2.643, 18.666], [6.705, 2.696, 23.903], [2.744, 4.44, 24.291], [9.596, 7.548, 17.029], [-0.013, 2.693, 22.531], [9.37, 0.945, 22.81], [2.568, 6.19, 20.185], [2.708, -0.807, 22.332], [5.234, 2.693, 22.522], [2.745, 0.936, 24.296], [3.811, 7.955, 20.701], [9.372, 4.445, 22.806], [3.857, 1.03, 20.656], [0.302, 0.942, 24.347], [1.047, -0.727, 18.648], [6.5, 7.962, 20.624], [0.705, 4.23, 16.833], [3.816, -0.797, 18.829], [2.427, -0.834, 20.226], [-0.19, 4.314, 18.989], [10.201, 0.949, 16.673], [-0.128, 8.141, 18.838], [5.235, 6.191, 22.512], [4.116, 4.441, 22.817], [2.711, 6.181, 22.332], [7.992, 0.949, 24.275], [7.713, 6.271, 20.191], [9.094, 0.926, 20.714], [4.122, 6.235, 18.867], [1.453, 6.19, 23.917], [1.452, 2.69, 23.923], [7.961, 2.695, 22.318], [1.339, 4.464, 20.319], [5.001, 4.334, 18.551], [7.961, -0.801, 22.318], [6.702, -0.804, 23.901], [9.089, 4.462, 20.685], [-0.202, 0.902, 19.109], [7.992, 7.946, 24.268], [2.473, 2.656, 20.3], [6.316, -0.727, 18.706], [7.663, -0.795, 20.222], [2.709, 2.683, 22.339], [0.302, 7.943, 24.344], [4.118, 7.941, 22.809], [1.372, 7.859, 20.27], [1.454, -0.809, 23.919], [1.132, 2.561, 18.588], [-0.011, 6.196, 22.523], [7.595, 2.787, 20.167], [5.554, 7.945, 24.331], [7.993, 4.449, 24.27], [9.054, -0.706, 18.746], [7.963, 6.193, 22.316], [4.941, 0.868, 16.832], [6.517, 4.663, 20.048], [5.232, -0.805, 22.516], [5.138, 0.885, 18.978], [5.136, 8.078, 19.015], [6.259, 3.419, 14.792], [5.672, 8.327, 15.909], [5.351, -1.222, 15.097], [7.039, 7.227, 18.424], [3.85, 4.3, 20.557], [3.978, 0.33, 15.439], [2.329, 3.121, 17.02], [8.698, 0.426, 14.981], [0.7, -1.327, 14.978], [7.682, 6.264, 16.868], [3.59, 2.56, 18.528], [0.324, 6.132, 16.328], [2.631, 1.806, 15.756], [4.939, 8.047, 16.892], [2.669, -0.929, 15.97], [9.155, 7.862, 20.505], [7.361, 2.782, 12.828], [6.762, 7.641, 15.682], [1.184, 5.786, 14.658], [1.595, 8.811, 15.721], [9.449, 0.656, 15.819], [8.762, 5.535, 18.45], [6.808, 3.103, 13.813], [1.284, 0.946, 20.53], [1.643, 7.691, 16.396], [0.842, 6.18, 18.391]]}, "run_times": ["melt and quench of 2 cells with the learned potential PET-MAD, 64 runs (170 atoms): 2,721 to 7,234 s each on 4 vCPUs (AMD EPYC, Intel Xeon).", "r²SCAN relaxation, 125 runs (170 atoms): 143 to 1,451 s each on 16 vCPUs (AMD EPYC, Intel Xeon).", "HSE06 single point, 4 runs (170 atoms): 526 to 774 s each on 16 vCPUs (AMD EPYC, Intel Xeon)."]}